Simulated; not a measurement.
{"formula": "Ca4Se3S", "space_group": "P2/c", "property": "band gap", "method": {"name": "HSE06, without phonons or spin–orbit coupling, but for the values that name the coupling", "program": "dft", "known_error": "In our tests on 150 semiconductors to which it gave 1 to 4 eV, HSE06 missed the measured gap by 0.3 eV on average, and was up to about 1 eV too narrow in ionic ones."}, "notes": ["The change that spin–orbit coupling makes to the gap is from HSE06 made self-consistent with it.", "In our tests on 16 gaps under 4 eV, HSE06 with the coupling was 0.2 eV narrower than measured on average, and it can be 1 eV narrower in an ionic crystal."], "structure": {"cell": {"a": 7.165, "b": 8.275, "c": 7.164, "beta": 109.47}, "sites": [["Ca", "4g", 0.2518, 0.129, 0.0043], ["Ca", "4g", 0.2572, 0.3789, 0.4986], ["Se", "2e", 0, 0.1258, 0.25], ["Se", "2e", 0, 0.6243, 0.25], ["Se", "2f", 0.5, 0.8742, 0.25], ["S", "2f", 0.5, 0.3762, 0.25]], "relaxed_in": "r²SCAN+rVV10", "starting_structure": "a calculated one from the Alexandria database"}, "values": {"band_gap_eV": 3.02, "gap_type": "direct", "valence_top_at": "Γ", "conduction_bottom_at": "Γ", "least_direct_gap_eV": 3.02, "band_gap_with_spin_orbit_eV": 2.9, "least_direct_gap_with_spin_orbit_eV": 2.9}, "ground_state": {"method": "r²SCAN+rVV10", "program": "dft", "energy_above_hull_meV_per_atom": 6, "band_gap_eV": 2.48, "magnetic_order": "none"}, "run_times": {"this_property": ["HSE06 single point with band energies, 2 runs (16 atoms, bands at 1 k-point): 15 s (8 k-points) and 26 s (36 k-points) on 16 vCPUs (AMD EPYC).", "r²SCAN+SOC single point with band energies (16 atoms, 16 k-points, with a search for the band edges over many further k-points): 21 s on 16 vCPUs (AMD EPYC).", "HSE06+SOC single point (16 atoms, 8 k-points): 63 s on 16 vCPUs (AMD EPYC).", "r²SCAN single point (16 atoms, 36 k-points): 16 s on 4 vCPUs (AMD EPYC).", "r²SCAN single point (16 atoms, 120 k-points): 8 s on 16 vCPUs (AMD EPYC).", "r²SCAN single point with band energies (16 atoms, 36 k-points, bands at 46 k-points): 14 s on 16 vCPUs (AMD EPYC).", "r²SCAN single point with band energies (16 atoms, 36 k-points, bands at 12 k-points): 27 s on 4 vCPUs (AMD EPYC).", "Together these used 42 vCPU-minutes."]}}